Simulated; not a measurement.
{"series": "Cu(hfac)2* (hfac is hexafluoroacetylacetonate, C5HO2F6), on the clean faces of conductors", "what_changes": "the face", "about": "These values are gathered from the members' own records, and the series may have further members that aren't given here. A pair of members is compared in the methods that have both. The methods disagree on it if two put it in opposite orders, each by more than any stated margin, and it's otherwise too close to tell if one is within that margin. Signs are counted likewise. A percentage is null where the mean size is within the margin. Agreement between methods doesn't show that they're right.", "quantities": [{"quantity": "the energy of Cu(hfac)2(g) → Cu(hfac)2*, in eV", "methods_and_checks": ["Plane-wave PAW DFT. rev-vdW-DF2 made the structures and vibrations, from starts that learned potentials proposed, and r²SCAN+rVV10, optB88-vdW and RPBE are single points on those structures. optB88-vdW is close kin to rev-vdW-DF2, so their agreement shows little, and RPBE has no dispersion, so it binds large fragments too weakly. A star marks what is adsorbed. Each fragment is alone in its cell on a clean face, where a film that grows is crowded and rough. Energies are electronic, with no zero-point energy unless they say so. Against 9 binding energies of H, O and small molecules on Ru, Rh and Ir, derived from measurements, the mean absolute error was 0.33 eV (29% of the mean size) in rev-vdW-DF2, 0.49 (43%) in r²SCAN+rVV10, 0.33 (29%) in optB88-vdW and 0.29 (25%) in RPBE. In rev-vdW-DF2, all of them were too strong. RPBE's error is mostly that of NH₃ and two alkanes, which it binds too weakly or not at all. In rev-vdW-DF2, 7 differences between them of over 0.2 eV (0.61 on average) were 25% off, and 100% had the right sign. So rev-vdW-DF2 missed our pass mark (0.2 eV and 25%, with differences under 50% off and 85% right in sign). Trends between faces are barely tested. No measured case had a halogen, a precursor or a large ligand, or was on Mo or a compound. In all 26 whole reactions that were checked against tabulated enthalpies (of metal halides, carbonyls and RuO₄), all four methods put the way from the gaseous precursor to the film too far uphill, by a mean 1.6 to 1.9 eV a molecule (47% to 57% of the mean size). Their spread doesn't show this error, and how it's shared among the steps is unknown."], "members": [{"member": "Cu(111)", "rev-vdW-DF2": -1.65, "r²SCAN+rVV10": -2.08, "optB88-vdW": -2.04, "RPBE": 0.42}, {"member": "η₂-CuAl(001)", "rev-vdW-DF2": -5.24, "r²SCAN+rVV10": -5.44, "optB88-vdW": -5.73, "RPBE": -2.63}, {"member": "θ-CuAl₂(001)", "rev-vdW-DF2": -6.16, "r²SCAN+rVV10": -6.5, "optB88-vdW": -6.59, "RPBE": -3.28}, {"member": "θ-CuAl₂(101)", "note": "In DFT 1 of its 4 starts didn't stay whole, and the lowest of those became Cu(hfac)* + hfac*, so this minimum may be a high and short-lived one, whose energy is no guide to how strongly the face binds it.", "rev-vdW-DF2": -3.84, "r²SCAN+rVV10": -4.08, "optB88-vdW": -4.2, "RPBE": -1.6}], "agreement": {"margin": 0.05, "all methods but RPBE": {"on_each_member's_sign": {"agree": 4, "disagree": 0}, "on_each_pair's_order": {"agree": 6, "disagree": 0}}, "all methods": {"on_each_member's_sign": {"agree": 3, "disagree": 1}, "on_each_pair's_order": {"agree": 6, "disagree": 0}}, "r²SCAN+rVV10 against rev-vdW-DF2": {"on_each_member's_sign": {"agree": 4, "disagree": 0}, "on_each_pair's_order": {"agree": 6, "disagree": 0}, "mean_difference": -0.303, "mean_absolute_difference_as_percent_of_the_mean_size": 7.2, "mean_absolute_difference_in_changes_between_members_as_percent_of_their_mean_size": 5.3}, "optB88-vdW against rev-vdW-DF2": {"on_each_member's_sign": {"agree": 4, "disagree": 0}, "on_each_pair's_order": {"agree": 6, "disagree": 0}, "mean_difference": -0.418, "mean_absolute_difference_as_percent_of_the_mean_size": 9.9, "mean_absolute_difference_in_changes_between_members_as_percent_of_their_mean_size": 2.9}, "RPBE against rev-vdW-DF2": {"on_each_member's_sign": {"agree": 3, "disagree": 1}, "on_each_pair's_order": {"agree": 6, "disagree": 0}, "mean_difference": 2.45, "mean_absolute_difference_as_percent_of_the_mean_size": 58.0, "mean_absolute_difference_in_changes_between_members_as_percent_of_their_mean_size": 18.8}}}]}